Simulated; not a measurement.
{"formula": "LaPt2CuAl", "space_group": "I-4m2", "property": "orbital make-up of the electronic states", "method": {"name": "r²SCAN, with Löwdin's projections of the states", "program": "our DFT code", "known_error": "In our tests on 61 crystals, our DFT code and VASP agreed within 0.05 eV on a centre and 1 point on a share nine times in ten, but another choice of orbitals often changes a share by 10 to 60% of itself, and typically moves a centre by 0.1 eV, or by 0.3 for an early metal's d and 0.7 for a metal's p."}, "notes": ["Our DFT code projects the states on free atoms' orbitals, made orthogonal by Löwdin's method, and our own script averages over energy, so counts and shares are approximate.", "A shell's centre is the mean energy of the middle 80% of its filled states, over all its element's atoms, and its marks are the means around their 10% and 90% points. Its count includes its share of the bonds, so a formally empty shell has one too.", "Energies are from the Fermi level, and states are counted down to −12 eV, or −17 for La 5d and Al 3p. A shell may have gaps between its marks, so its centre is a mean and needn't be a level. Weight in a distant band can pull a mark far out, and the centre too.", "Densities of states are of both spins, and are converged to about 5%, except beside narrow peaks and in dips. Those at the Fermi level are averaged over about 0.1 eV, so beside a steep edge they take in its tail.", "The rest of the states lies in shells that aren't named, such as most elements' outer s, or in no orbital, as between the atoms. Most metals' empty p shells aren't projected on, so their neighbours' counts and shares take in part of that weight.", "The d shell of La is wide enough to take in part of the neighbours' states, so its weight in the filled states and at the Fermi level can be too high.", "The f shell of La is empty in the free atom, so its count is mixed in from other states, and its weight in the filled states and at the Fermi level depends much on the projection.", "These states are calculated without spin–orbit coupling, which would split Pt 5d."], "structure": {"cell": {"a": 4.046, "c": 11.649}, "sites": [["La", "2a", 0, 0, 0], ["Pt", "4e", 0, 0, 0.3824], ["Cu", "2c", 0, 0.5, 0.25], ["Al", "2d", 0, 0.5, 0.75]], "relaxed_in": "r²SCAN", "starting_structure": "a calculated one from the Alexandria database"}, "values": {"filled_shells": {"La 5d": {"electrons_per_atom": 2.1, "centre_eV": -3.04, "lower_mark_eV": -5.9, "upper_mark_eV": -0.5}, "La 4f": {"electrons_per_atom": 0.2, "centre_eV": -2.43, "lower_mark_eV": -4.7, "upper_mark_eV": -0.3}, "Pt 5d": {"electrons_per_atom": 9.1, "centre_eV": -3.65, "lower_mark_eV": -5.0, "upper_mark_eV": -1.7}, "Cu 3d": {"electrons_per_atom": 9.7, "centre_eV": -2.71, "lower_mark_eV": -4.3, "upper_mark_eV": -1.5}, "Al 3p": {"electrons_per_atom": 2.1, "centre_eV": -3.75, "lower_mark_eV": -6.2, "upper_mark_eV": -0.4}}, "states_at_the_fermi_level_per_eV_per_atom": 0.41, "mean_states_per_eV_per_atom_in_ranges_from_the_fermi_level": {"−1.5 to 0 eV": 0.51, "−0.3 to 0 eV": 0.43, "0 to 0.3 eV": 0.41, "0 to 1.5 eV": 0.57}, "shares_at_the_fermi_level_percent": {"Al 3p": 22, "Pt 5d": 22, "La 5d": 21, "Cu 3d": 6, "La 4f": 4, "the rest": 25}, "states_at_the_fermi_level_per_eV_per_atom_of_its_element": {"La 5d": 0.43, "La 4f": 0.079, "Pt 5d": 0.22, "Cu 3d": 0.12, "Al 3p": 0.45}}, "ground_state": {"method": "r²SCAN", "program": "our DFT code", "energy_above_hull_meV_per_atom": 59, "magnetic_order": "none"}, "notes_on_the_results": {"notes": ["Within 1.5 eV of the Fermi level the density of states, per eV and atom and averaged over about 0.1 eV, is highest (1.41) at the lower end of that range. Within 1.5 eV of the Fermi level it is lowest (0.37) at −0.95 eV."]}, "run_times": {"this_property": ["Our DFT code, r²SCAN single point with density of states (5 atoms, 9×9×9 k-mesh, 17×17×17 k-mesh for the density of states): 55 s on 4 vCPUs (AMD EPYC)."]}}